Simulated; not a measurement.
{"formula": "BaH2TeO2F4", "space_group": "Pmn2_1", "property": "lattice thermal conductivity", "of": {"temperature_K": 600}, "method": {"name": "the phonons' Boltzmann equation with three-phonon, four-phonon and isotope scattering, and wave-like tunnelling between branches, on forces from r²SCAN", "program": "The DFT code, phono3py 4.13 and FourPhonon 1.3, with our own scripts for the force constants", "known_error": "In our tests near 300 K, some in PBEsol, crystals that were too anharmonic for this method or had imaginary modes came out at 0.3 to 4 times the measured value."}, "notes": ["The crystal is taken as perfectly ordered, and any mixing of its elements on one kind of site, as in a solid solution, would usually lower the conductivity, and greatly if their masses differ widely.", "Wavevectors q are in the reciprocal axes of the conventional cell.", "The values leave out spin–orbit coupling.", "The remaining notes are on the crystal's structure and ground state.", "The gap in r²SCAN is typically 20 to 30% too narrow, by our tests.", "With spin–orbit coupling a gap in r²SCAN is usually too narrow, so it needn't be nearer the real one than the gap without."], "caution": "Some of these results are doubtful; see the notes after them.", "structure": {"cell": {"a": 8.236, "b": 7.057, "c": 4.697}, "sites": [["Ba", "2a", 0, -0.1439, 0], ["H", "4b", 0.2075, 0.4564, -0.0607], ["Te", "2a", 0, 0.3604, 0.3103], ["O", "4b", 0.1695, 0.5139, 0.1167], ["F", "2a", 0, 0.2376, -0.0657], ["F", "2a", 0, 0.6922, 0.5092], ["F", "4b", 0.1699, 0.1314, 0.3455]], "relaxed_in": "r²SCAN", "starting_structure": "a calculated one from the Open Quantum Materials Database"}, "values": {"conductivity_W_per_m_K": null}, "ground_state": {"method": "r²SCAN", "program": "dft", "energy_above_hull_meV_per_atom": 38, "magnetic_order": "none"}, "notes_on_the_results": {"notes": ["The conductivity isn't settled, since at 600 K the calculated widths of its phonons are on average 28.5% of their frequencies, counting none as over 100%, and we trust this perturbation theory only up to 8%. Without four-phonon scattering, whose calculated rates are unsure once they are so high, the mean width would be 12.4%. The fitted force constants give no imaginary phonon.", "The solution itself came to 1.19 W/(m K), as a mean over directions. That and the figures below may be far off, and count as no values. In our tests, crystals that were too anharmonic mostly came out at 0.4 to 0.9 times their measured conductivities, but CuI at 4 times. The force constants were fitted to the forces in 70 randomly displaced supercells, with Born charges found by perturbation theory with r²SCAN.", "By direction, the solution came to 1.04 W/(m K) along a, 1.12 along b and 1.41 along c.", "The heat capacity is 2.63 MJ/(m³ K). In displacements as large as classical thermal motion's, the cubic forces are 27% of the harmonic ones. The strongest bonds set that figure, which says little of a loosely held atom. Over all the modes, most of which carry little heat, the phonons' widths are on average 28.5% of their frequencies, and would be 12.4% without four-phonon scattering. Four-phonon collisions make 32% of the scattering of those that carry the heat.", "Half of the heat is carried by phonons below 39 cm⁻¹, and nine tenths below 142, in a spectrum that reaches 3539 and whose widest gap runs from 1146 to 3464. Half is carried by free paths of over 2.5 nm, in modes that hold 1.0% of the heat capacity. Half is carried by phonons that are faster than 1.7 km/s, and half by those that live longer than 1.3 ps. These medians follow whichever modes still carry the heat, so more scattering can raise them.", "By frequency, in steps of 50 cm⁻¹ from zero, the shares of the heat are 64, 22, 5, 2, 1, 1 and 2%, with 4% above 350. By branch, counted from the lowest at each wavevector, the first 6 carry 22, 29, 19, 4, 4 and 2%, and the other 54 together 21%.", "These are the 8 modes with the largest shares of the heat on this mesh of 315 wavevectors, each with its number of equivalent wavevectors, its frequency, speed and lifetime, and their joint share: branch 2 at q = (1/5, 1/7, 1/9), ×8, 29 cm⁻¹, 2.4 km/s, 2.2 ps, 2.6%; branch 2 at q = (0, 0, 1/9), ×2, 15 cm⁻¹, 1.8 km/s, 11 ps, 2.6%; branch 3 at q = (0, 0, 1/9), ×2, 28 cm⁻¹, 3.4 km/s, 3.0 ps, 2.4%; branch 2 at q = (1/5, 0, 0), ×2, 15 cm⁻¹, 1.9 km/s, 9.0 ps, 2.3%; branch 2 at q = (0, 1/7, 1/9), ×4, 23 cm⁻¹, 2.2 km/s, 4.2 ps, 2.3%; branch 3 at q = (1/5, 0, 0), ×2, 31 cm⁻¹, 3.6 km/s, 2.3 ps, 2.2%; branch 3 at q = (0, 1/7, 1/9), ×4, 35 cm⁻¹, 3.3 km/s, 1.7 ps, 2.1%; branch 2 at q = (1/5, 1/7, 0), ×4, 26 cm⁻¹, 2.5 km/s, 2.6 ps, 1.9%. The modes nearest Γ also stand for the longer waves that the mesh misses, so their shares, and those of the lowest frequencies, depend on the mesh. The four-phonon rates are sampled at random, so the lifetime and share of a mode that is scattered mostly that way can be far off.", "It would be 12% higher without four-phonon scattering, the same with one isotope of each element, and the same by relaxation times, which treat every collision as resisting the flow. Tunnelling between modes gives 78% of it, or 0.92 W/(m K), which is left out of the shares of the heat above. Our own correction for the longest sound waves, which phono3py's mesh samples poorly, gives 3% of the conductivity. In grains of 100 nm, whose walls scatter every phonon, it is 1.17 W/(m K), or 98% as much. That includes 0.92 W/(m K) of tunnelling, which was calculated again with the walls' scattering added to the modes' widths. Of the heat in those grains, tunnelling aside, half is carried below 39 cm⁻¹ and nine tenths below 151, and the lowest three branches carry 68%. With tunnelling, the conductivity within such a grain is 1.02 W/(m K) along a, 1.11 along b and 1.39 along c. Tunnelling isn't calculated again for the mean values without four-phonon scattering and with one isotope of each element, but is held at 0.92 W/(m K).", "By the fitted force constants, the lowest optical mode at Γ is 55 cm⁻¹, moving the atoms mostly along b, with 47% of its kinetic energy on Ba, 36% on Te and 11% on F; and the lowest mode of the waves that double the cell, at q = (0, 1/2, 0), is 27 cm⁻¹, moving the atoms mostly along c, with 47% of its kinetic energy on Ba, 29% on Te and 14% on F. Under 40 cm⁻¹ the fit can be off by tens of cm⁻¹, and can hide a weak instability. A mode can be low because its atoms are heavy, so these shares needn't show which atom is held most loosely.", "At 600 K its phonons are strongly damped. Heat then also shifts their frequencies, which is left out, and can change the value by a third or more. The widths and the four-phonon share may be too high, and the conductivity too low, since the crystal has stiff bonds, with phonons up to 3539 cm⁻¹, and where such bonds swing, as in a molecular ion, this method can overstate four-phonon scattering. Hydrogen's zero-point motion is large, and its effect on the force constants is left out. In our test, r²SCAN gave LiH 1.5 times its measured conductivity, and NaH 3 times a pressed pellet's.", "A separate calculation of its harmonic spectrum, by frozen waves, found no imaginary mode at its own wavevectors.", "The remaining notes are on the crystal's structure and ground state.", "The crystal's relaxation moved far from the starting structure."]}, "run_times": {"this_property": ["Drawing of randomly displaced supercells: 2 s on 4 vCPUs (AMD EPYC).", "r²SCAN single point, 58 runs: from 6 s (60 atoms, 6 k-points) to 34 s (100 atoms, 2×2×2 k-mesh) on 16 vCPUs (AMD EPYC), summing to 10 min.", "r²SCAN single point, 16 runs: from 14 s (60 atoms, 4 k-points) to 17 s (80 atoms, 2 k-points) on 4 vCPUs (AMD EPYC), summing to 4.1 min.", "r²SCAN DFPT permittivity and Born charges with their ground state (20 atoms, 54 k-points, further k-points of its own for the field's response): 16 s on 16 vCPUs (AMD EPYC).", "phono3py and FourPhonon, phonon Boltzmann transport with three-phonon scattering and randomly sampled four-phonon processes, after a fit of force constants to given forces (20 atoms, 315 three-phonon q-points): 4.5 min on 16 vCPUs (AMD EPYC).", "Together these used 4.3 vCPU-hours."]}}